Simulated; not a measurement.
{"formula": "MgFeGe2O6", "space_group": "P2_1/c", "property": "relaxed structure and formation energy", "method": {"name": "r²SCAN+U (U = 2.5 eV on Fe)", "program": "dft", "known_error": "On oxides and halides with a U in our tests, it missed measured formation enthalpies by 0.03 eV per atom and volumes by 1% on average. Its competing phases and elements may have used any of our builds. Put on one zero, their energies agreed within 0.13 meV per atom in nine of ten, but about one magnetic run in fifty ended in another state."}, "notes": ["A learned potential took the relaxation's first steps, and DFT finished it. No distortion of lower symmetry was looked for, except any that an order of spins or orbitals brings, so the crystal may be unstable against one.", "The hull is built from a list of measured and predicted phases of these elements, in the same method. Most of those were relaxed by a learned potential and then loosely by DFT, which in a few left the potential's cell as it was.", "The energies of the metals with a U, and of O₂, F₂ and Cl₂, each have a shift that is fitted to measured formation enthalpies.", "A label such as Ge1 counts that element's sites, in the structure's order.", "The formation energy is relative to hcp Mg, Fe's fitted energy, diamond Ge and O₂'s fitted energy.", "The relaxed crystal is itself among the listed phases, one from the Materials Project.", "In our tests on oxides, the gap in r²SCAN with a U missed measured ones by 0.5 eV on average, and was about as often too wide as too narrow.", "r²SCAN+U can choose the wrong magnetic order, or give one to a crystal that really has none."], "caution": "Some of these results are doubtful; see the notes after them.", "structure": {"cell": {"a": 9.825, "b": 9.044, "c": 5.387, "beta": 104.83}, "sites": [["Mg", "4e", 0.2417, 0.0117, 0.4477], ["Fe", "4e", 0.2469, 0.6565, 0.4548], ["Ge", "4e", 0.0567, 0.1624, 0.8282], ["Ge", "4e", 0.456, 0.1565, 0.2569], ["O", "4e", 0.1104, 0.1769, 0.175], ["O", "4e", 0.1271, 0.6624, 0.7505], ["O", "4e", 0.1401, 0.0179, 0.7249], ["O", "4e", 0.362, 0.6535, 0.1698], ["O", "4e", 0.3681, 0.509, 0.6979], ["O", "4e", 0.3862, 0.2071, 0.5224]], "relaxed_in": "r²SCAN+U (U = 2.5 eV on Fe)", "before_relaxation": {"source": "a calculated one from the Materials Project", "space_group": "P2_1/c", "cell": {"a": 9.922, "b": 9.176, "c": 5.465, "beta": 104.44}, "sites": [["Mg", "4e", 0.2426, 0.0122, 0.4475], ["Fe", "4e", 0.2463, 0.6551, 0.4555], ["Ge", "4e", 0.055, 0.1615, 0.8223], ["Ge", "4e", 0.4575, 0.1562, 0.2502], ["O", "4e", 0.1092, 0.1791, 0.1674], ["O", "4e", 0.1289, 0.6611, 0.7512], ["O", "4e", 0.1403, 0.0175, 0.7243], ["O", "4e", 0.3607, 0.6533, 0.1717], ["O", "4e", 0.3669, 0.5072, 0.6969], ["O", "4e", 0.3877, 0.2095, 0.5145]]}}, "values": {"formation_energy_eV_per_atom": -2.091, "energy_above_hull_meV_per_atom": 18, "band_gap_eV": 1.39, "gap_is_direct": true, "least_direct_gap_eV": 1.39, "density_g_per_cm3": 4.61, "volume_Å3_per_atom": 11.57, "magnetic_order": "antiferromagnetic", "kind_of_order_is_decided_in_this_method": true, "net_moment_μB_per_formula_unit": 0.0, "dimensions_of_bonding": 3, "is_polar": false, "nearest_neighbours_Å": {"Ge–O": 1.71, "Mg–O": 2.0, "Fe–O": 2.03}, "neighbours": {"Mg": "6 O at 2.00 to 2.25 Å [MgO₆ octahedron, uneven bonds, angles 74 to 105°]", "Fe": "6 O at 2.03 to 2.21 Å [FeO₆ octahedron, angles 79 to 99°]", "Ge1 and Ge2": "4 O at 1.71 to 1.82 Å [GeO₄ tetrahedron, angles 95 to 118°]", "O1 and O6": "2 Ge at 1.77 to 1.82 Å (119 to 126° apart) and 1 Mg at 2.24 to 2.25 Å", "O2 and O4": "1 Ge at 1.73 to 1.75 Å, 1 Mg at 2.07 to 2.08 Å and 2 Fe at 2.13 to 2.21 Å", "O3 and O5": "1 Ge at 1.71 to 1.72 Å, 1 Mg at 2.00 to 2.06 Å and 1 Fe at 2.03 to 2.11 Å"}, "shortest_distances_of_other_pairs_Å": {"Mg–Ge": 2.88, "Mg–Fe": 3.07, "Ge–Ge": 3.13, "Fe–Fe": 3.18, "Fe–Ge": 3.39}, "lowest_mixture_of_other_formulas": [{"formula": "MgGeO3", "space_group": "C2/c", "share_of_atoms": 0.5, "formation_energy_eV_per_atom": -2.44, "structure_is_from": "the Materials Project"}, {"formula": "Fe2GeO4", "space_group": "Fd-3m", "share_of_atoms": 0.35, "formation_energy_eV_per_atom": -1.718, "structure_is_from": "the Materials Project"}, {"formula": "GeO2", "space_group": "P4_2/mnm", "share_of_atoms": 0.15, "formation_energy_eV_per_atom": -1.917, "structure_is_from": "the Materials Project"}], "energy_above_that_mixture_meV_per_atom": 18}, "notes_on_the_results": {"notes": ["Through its 6 O, Mg shares edges with 3 Fe and 1 Ge, and corners with 6 Ge. Through its 6 O, Fe shares edges with 3 Mg and 2 Fe, and corners with 6 Ge. Through its 4 O, Ge1 shares corners with 4 Mg, 3 Fe and 2 Ge (Ge–O–Ge 119°). Through its 4 O, Ge2 shares an edge with 1 Mg, and corners with 2 Mg, 3 Fe and 2 Ge (Ge–O–Ge 126°).", "Another structure of this formula, one from the Materials Project in space group C2/c, lies 9 meV per atom below the crystal. That structure has a formation energy of −2.100 eV per atom and 11.1 Å³ per atom, and is listed with 20 atoms in its primitive cell. On its own mesh of k-points, that structure's gap is 1.2 eV in r²SCAN+U (a full calculation may find another magnetic order, and a gap that differs by about 1 eV).", "Occupations of the d shells' natural orbitals, out of 1 for each spin, with U = 2.5 eV on Fe: Fe, majority 1.00 × 3, 0.99 × 2 and minority 0.98, 0.11, 0.08, 0.03 × 2.", "The electrons with a U may settle in several states, and this is the lowest that a search found in this cell.", "The band gap is direct, at Γ. The valence bands are as high at the zone-boundary point k = (0.5, 0.5, 0), to within 0.01 eV. Here k is in the reciprocal axes of the conventional cell."]}, "run_times": {"relaxation_and_ground_state": ["The learned potential PET-OMat, first guess at the structure, which DFT may not use (40 atoms): 12 s on 4 vCPUs (AMD EPYC).", "r²SCAN+U single point, 20 runs (spin-polarised): from 8 s (40 atoms, 16 k-points, light settings) to 1.7 min (40 atoms, 84 k-points) on 16 vCPUs, summing to 7.7 min.", "r²SCAN+U single point, 3 runs (40 atoms, light settings): from 20 s (16 k-points) to 53 s (12 k-points, spin-polarised) on 4 vCPUs (Intel Xeon), summing to 1.9 min.", "r²SCAN+U search for the lowest filling of the orbitals, 2 runs (40 atoms, 6 k-points, spin-polarised, light settings): 92 s to 8.3 min each on 4 vCPUs (Intel Xeon).", "r²SCAN+U relaxation (40 atoms, 24 k-points, spin-polarised, 6 steps): 77 s on 16 vCPUs (Intel Xeon).", "r²SCAN+U single point with band energies, 2 runs (40 atoms, 84 k-points, spin-polarised): 52 s (bands at 25 k-points) and 5.3 min (bands at 81 k-points) on 16 vCPUs.", "Together these used 4.8 vCPU-hours."]}}